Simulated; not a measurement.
{"material": "amorphous Bi₆₅Ta₂₁Zr₁₄ oxide", "family": "optical oxide films and glasses", "design": {"base": "Bi", "second": "Ta", "second_percent": 21, "third": "Zr", "third_percent": 14, "fourth": null, "fourth_percent": 0}, "nominal_atomic_percent": {"Bi": 23.38, "O": 64.03, "Ta": 7.55, "Zr": 5.04}, "method": "One cell of this glass, which learned potentials quenched from the melt and DFT then relaxed. One cell's values scatter about the glass's. Springs kept the hot anions from pairing. So fast a quench leaves more disorder than a real glass has, and the composition may really crystallise or unmix. VASP then calculated the cells in r²SCAN+rVV10 at one k-point, without spin. A cell counts as relaxed if no force is over 0.15 eV/Å. A learned potential proposes how the ions follow a strain or a field, and directions in which it slides are pinned. That can leave one cell's modulus a fifth too high. The moduli are Voigt's averages, an upper bound. Neighbours are counted within 1.32 times the cation's usual distance to its three nearest anions, and their means are over the cations. The mean bond length averages each kind of bond's median. The formation energy is from the elements' crystals and molecules, whose runs had their own cutoff and k-meshes, with no correction. The electrons' responses are plain r²SCAN's. The spectrum is of independent electrons on a finer mesh, with the empty bands raised by HSE06's shift. Tauc's line is fitted where α is 30,000 to 200,000 per cm, and no gap is given where it ends well below the cells' lowest transitions. The index is at 633 nm, from ε∞ in a finite field, with that spectrum's dispersion.", "check_against_measurements": {"summary": "Against measurements on dense films and bulk glasses of oxides and oxynitrides, this method's mean error, and its root-mean-square error in a change, were: density 1% low and 5% (45 cases); Young's modulus 18% low and 21% (29 cases); index 1% high and 3% (34 cases); dielectric constant κ 3% low and 37% (76 cases); Tauc gap 13% low and 23% (31 cases, and 1 with no value). Over amorphous materials of all sorts, they were 1% high and 2% for 50 bond lengths, and 1% high and 13% for 53 coordination numbers. No formation energy or thermal conductivity was compared.", "properties": {"density": {"bar": "met", "least_change_taken_as_resolved": "12%"}, "Young's modulus": {"bar": "missed, with an error in a change of 21% (23% among films), against a bar of 11% and 64% for predicting no change", "least_change_taken_as_resolved": "26%"}, "refractive index": {"bar": "missed, with an error in a change of 4.1% among films, against a bar of 3.5% and 19% for predicting no change", "least_change_taken_as_resolved": "7%"}, "dielectric constant κ": {"bar": "missed, with an error in a change of 37% (45% among films), against a bar of 15% and 90% for predicting no change", "least_change_taken_as_resolved": "57%"}, "Tauc gap": {"bar": "missed, with an error in a change of 23%, against a bar of 9% and 39% for predicting no change", "least_change_taken_as_resolved": "26%"}, "mean bond length": {"bar": "missed, with an error in a change of 2.7% among films, against a bar of 2% and 22% for predicting no change", "least_change_taken_as_resolved": "4%"}, "mean coordination number": {"bar": "missed, with an error in a change of 13% (15% among films), against a bar of 10% and 69% for predicting no change", "least_change_taken_as_resolved": "17%"}}}, "atoms_in_the_cell": {"Bi": 23, "O": 62, "Ta": 7, "Zr": 5}, "density_g_per_cm3": 8.684, "youngs_modulus_gpa": 65.851, "mean_coordination": 6.0, "mean_bond_length_angstrom": 2.238, "formation_energy_ev_per_atom": -2.144, "bulk_modulus_gpa": 63.021, "shear_modulus_gpa": 24.834, "failures": [], "structure_from_the_learned_potential": {"cubic_cell_side_angstrom": 11.557, "positions_angstrom": {"Bi": [[9.738, 3.808, 11.507], [6.892, 9.745, 2.822], [2.787, 10.035, 5.1], [8.338, 6.47, 6.038], [10.652, 8.901, 4.452], [1.72, 2.642, 4.748], [7.681, 2.193, 8.793], [0.339, 3.084, 7.877], [7.957, 1.159, 1.408], [2.628, 0.296, 8.914], [6.165, 10.593, 10.471], [10.5, 0.612, 10.268], [0.254, 8.679, 7.81], [9.984, 8.399, 11.4], [0.039, 0.065, 2.452], [7.068, 5.839, 2.526], [3.289, 11.3, 1.479], [1.727, 6.043, 5.349], [1.968, 2.878, 11.249], [7.505, 10.185, 7.083], [6.802, 7.018, 9.796], [8.151, 2.001, 4.834], [3.903, 4.141, 8.352]], "O": [[5.898, 6.071, 4.4], [5.769, 4.379, 6.753], [9.662, 4.559, 5.35], [8.949, 6.638, 11.026], [7.193, 0.077, 8.904], [4.363, 8.704, 4.346], [2.282, 2.677, 8.859], [5.126, 9.942, 1.765], [9.054, 4.28, 9.45], [5.387, 4.253, 9.942], [6.579, 7.827, 1.725], [1.27, 0.348, 0.816], [10.043, 7.795, 6.152], [3.574, 4.155, 3.683], [2.523, 4.736, 10.346], [10.414, 10.17, 8.3], [7.179, 4.017, 0.705], [11.076, 7.666, 9.676], [11.407, 9.569, 2.053], [8.72, 1.811, 10.748], [3.814, 5.809, 5.795], [5.88, 1.597, 11.299], [6.929, 1.746, 6.506], [5.288, 7.488, 8.117], [11.088, 5.629, 7.745], [2.602, 6.799, 0.866], [4.402, 2.389, 5.351], [7.405, 0.551, 3.487], [4.059, 3.481, 1.086], [9.656, 1.473, 8.272], [3.345, 8.404, 6.842], [2.726, 9.231, 1.498], [11.301, 6.927, 3.484], [7.427, 9.003, 9.854], [4.878, 2.05, 8.289], [8.431, 6.813, 8.351], [8.958, 11.398, 5.917], [0.075, 7.316, 0.66], [4.812, 5.957, 1.621], [2.381, 7.266, 9.336], [0.623, 4.444, 4.144], [8.785, 6.559, 3.764], [11.409, 2.53, 10.663], [1.929, 3.911, 6.418], [6.958, 8.241, 5.846], [7.729, 10.647, 1.042], [1.548, 4.337, 1.289], [4.641, 8.212, 10.736], [0.544, 0.773, 8.482], [4.588, 10.224, 8.951], [0.089, 1.829, 5.996], [9.683, 4.134, 2.447], [0.21, 10.276, 5.921], [2.408, 6.435, 3.291], [5.685, 10.966, 6.223], [6.665, 3.538, 4.109], [1.316, 8.68, 4.244], [2.015, 9.762, 8.73], [3.167, 0.452, 6.893], [11.281, 5.163, 10.506], [2.581, 11.483, 3.397], [10.065, 0.801, 1.226]], "Ta": [[9.985, 5.926, 9.159], [10.335, 5.197, 3.768], [5.003, 1.167, 6.641], [3.716, 8.524, 8.746], [5.181, 4.293, 5.026], [5.608, 3.386, 0.011], [3.134, 5.066, 2.072]], "Zr": [[5.015, 7.548, 5.793], [1.371, 6.331, 10.788], [10.708, 0.13, 6.91], [1.245, 7.936, 2.226], [4.469, 8.003, 1.12]]}}, "structure_relaxed_by_dft": {"cubic_cell_side_angstrom": 11.288, "positions_angstrom": {"Bi": [[8.659, 3.007, 0.143], [6.341, 9.524, 3.763], [2.617, 9.937, 4.996], [8.455, 5.943, 6.132], [9.787, 8.369, 3.81], [2.163, 2.405, 4.885], [7.349, 2.461, 8.111], [0.136, 3.117, 7.673], [7.475, 11.115, 1.162], [2.493, 0.465, 8.699], [5.862, 10.973, 9.668], [9.899, 0.48, 9.701], [0.408, 8.387, 7.482], [10.032, 8.732, 0.072], [11.088, 0.277, 2.436], [6.9, 5.618, 2.37], [3.152, 0.377, 1.695], [1.854, 5.836, 5.369], [1.37, 3.022, 11.135], [8.161, 9.268, 7.053], [6.854, 7.301, 9.796], [8.086, 1.99, 4.293], [3.869, 4.025, 8.516]], "O": [[5.759, 5.9, 4.145], [6.207, 4.496, 6.576], [9.55, 4.233, 5.027], [8.931, 6.917, 10.876], [6.715, 0.257, 7.796], [4.516, 8.412, 4.147], [2.043, 2.74, 8.87], [5.344, 10.117, 1.803], [8.636, 4.454, 9.692], [5.549, 3.807, 10.009], [6.064, 7.422, 1.589], [1.158, 0.629, 0.836], [9.689, 7.808, 6.008], [3.557, 4.131, 3.854], [2.983, 4.518, 10.554], [10.153, 9.807, 7.988], [6.199, 2.22, 1.024], [11.231, 7.351, 9.432], [11.185, 9.479, 2.036], [7.796, 1.383, 10.056], [3.949, 5.542, 5.945], [3.774, 1.591, 10.875], [6.83, 1.775, 5.946], [5.397, 7.592, 7.92], [10.224, 5.418, 7.507], [3.027, 6.856, 0.987], [4.484, 2.38, 5.451], [7.243, 0.376, 3.19], [3.074, 2.987, 1.596], [9.312, 1.379, 7.744], [3.262, 8.196, 6.582], [2.771, 9.411, 1.761], [11.095, 6.719, 3.173], [7.368, 9.376, 9.721], [4.913, 2.012, 8.159], [8.369, 7.034, 8.306], [9.073, 10.615, 5.438], [0.425, 7.451, 0.618], [4.851, 4.809, 1.419], [2.8, 6.905, 9.14], [0.837, 4.333, 3.978], [8.696, 6.3, 3.649], [10.436, 2.439, 10.303], [1.88, 3.91, 6.517], [6.955, 7.96, 5.588], [8.532, 9.238, 1.661], [1.348, 4.935, 1.221], [4.551, 8.814, 10.329], [0.386, 0.807, 8.315], [4.489, 10.359, 8.056], [0.095, 1.85, 5.739], [9.789, 3.812, 2.132], [0.84, 10.24, 6.212], [2.584, 6.409, 3.381], [5.343, 10.763, 5.249], [6.649, 3.52, 3.777], [1.157, 8.559, 4.243], [1.992, 9.453, 8.697], [3.048, 0.71, 6.576], [0.157, 4.892, 10.025], [1.913, 0.345, 3.525], [9.431, 0.859, 1.026]], "Ta": [[9.854, 5.869, 9.326], [10.356, 4.913, 3.473], [5.103, 0.803, 6.554], [3.698, 8.46, 8.489], [5.27, 4.124, 5.009], [4.778, 3.086, 0.286], [3.053, 4.948, 2.134]], "Zr": [[5.037, 7.283, 5.733], [1.568, 6.267, 10.663], [10.578, 0.165, 6.497], [1.473, 7.91, 2.333], [4.47, 8.418, 1.034]]}}, "run_times": ["melt and quench on the learned potential PET-MAD-S 1.6 (with VASP's single points, to correct its pressure), 6 runs (97 to 103 atoms): 7,046 to 11,569 s each on 4 vCPUs (AMD EPYC).", "r²SCAN+rVV10 relaxation in VASP, 6 runs (97 to 103 atoms): 821 to 4,029 s each on 16 vCPUs (AMD EPYC).", "r²SCAN response to a field in VASP, 3 runs (103 atoms): 2,188 to 5,756 s each on 16 vCPUs (AMD EPYC).", "r²SCAN response to a field in VASP (again, by damped steps, as the Born charges had missed their sum rule), with no result: 6,790 s on 16 vCPUs (AMD EPYC).", "r²SCAN+rVV10 elastic constants in VASP, 6 runs (97 to 103 atoms): 980 to 1,805 s each on 16 vCPUs (AMD EPYC).", "HSE06 levels in VASP, 4 runs (97 to 103 atoms): 373 to 424 s each on 16 vCPUs (AMD EPYC).", "r²SCAN optical spectrum in VASP, 4 runs (97 to 103 atoms): 936 to 1,445 s each on 16 vCPUs (AMD EPYC).", "r²SCAN response to a field in VASP, with no result: 8,979 s on 16 vCPUs (AMD EPYC).", "r²SCAN response to a field in VASP (again, by damped steps, as the Born charges had missed their sum rule), 2 runs (103 atoms): 4,037 to 4,209 s each on 16 vCPUs (AMD EPYC).", "r²SCAN+rVV10 force constants in VASP (103 atoms): 745 s on 16 vCPUs (AMD EPYC)."]}